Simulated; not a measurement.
{"formula": "BiOF", "space_group": "P4/nmm", "property": "band gap", "method": {"name": "HSE06, without phonons or spin–orbit coupling, but for the values that name the coupling", "program": "dft", "known_error": "In our tests on 56 compounds of Tl, Pb or Bi, HSE06 without spin–orbit coupling missed the measured gap by 0.5 eV on average, and was usually too wide."}, "notes": ["The change that spin–orbit coupling makes to the gap is from HSE06 made self-consistent with it.", "In our tests on 16 gaps under 4 eV, HSE06 with the coupling was 0.2 eV narrower than measured on average, and it can be 1 eV narrower in an ionic crystal."], "values": {"band_gap_eV": 4.51, "gap_type": "direct", "valence_top_at": "Z", "conduction_bottom_at": "Z", "least_direct_gap_eV": 4.51, "band_gap_with_spin_orbit_eV": 4.04, "least_direct_gap_with_spin_orbit_eV": 4.04}, "measured": ["The measured optical gap is 3.67 eV, from a Tauc plot for an indirect gap, at an unstated temperature, by diffuse reflectance, on a powder, taken here to be of the form with space group P4/nmm (Nasr et al., European Journal of Inorganic Chemistry, 2019).", "A measured optical gap includes the effect of vibrations, which usually narrow it, by as much as 1 eV in the widest gaps. The exciton's binding lowers it too, and only some calculations include that. It can lie above a calculated one where the gap is indirect or forbidden, or where it is read from a Tauc plot, which depends on the kind of transition that is assumed.", "Measured: band gap 3.93 eV (powder, diffuse reflectance).", "Measured: band gap 3.4 eV.", "Measured: band gap 3.6 eV (approximate value)."], "structure": {"origin_choice": 2, "cell": {"a": 3.741, "c": 6.217}, "sites": [["Bi", "2c", 0.25, 0.25, 0.2077], ["O", "2a", 0.75, 0.25, 0], ["F", "2c", 0.25, 0.25, 0.6531]], "relaxed_in": "r²SCAN", "starting_structure": "a measured one from the Crystallography Open Database"}, "ground_state": {"method": "r²SCAN", "program": "dft", "energy_above_hull_meV_per_atom": 0, "band_gap_eV": 3.77, "band_gap_with_spin_orbit_eV": 3.3, "magnetic_order": "none"}, "run_times": {"this_property": ["HSE06 single point with band energies, 2 runs (6 atoms, 75 k-points): 7 s (bands at 2 k-points) and 12 s (bands at 1 k-point) on 16 vCPUs.", "HSE06+SOC single point with band energies (6 atoms, 75 k-points, bands at 1 k-point): 31 s on 16 vCPUs (AMD EPYC).", "Together these used 13 vCPU-minutes."]}}